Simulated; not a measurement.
{"material": "VSi₂ on GaN(0001)", "family": "contacts to nitride semiconductors", "design": {"semiconductor": "GaN", "face": "(0001)", "contact": "VSi2"}, "name": "VSi₂ on GaN(0001)", "semiconductor": "GaN", "semiconductor_face": "(0001)", "contact": "VSi2", "contact_structure": "CrSi₂ type", "contact_space_group": "P6_222", "spin": "none, so any magnetic order is left out", "terminating_element": null, "segregated_element": null, "method": "Periodic cells of alternating semiconductor and contact, each with two interfaces and its own orientation of the contact, which takes the strain. The learned potential PET-MAD chose each cell's endings and arrangement. Our DFT code then relaxed all but the semiconductor's middle in r²SCAN (PAW, 480 eV). A barrier joins r²SCAN's Fermi level to the bulk's HSE06 band edges through the electrostatic potential in that middle, with spin–orbit coupling in the valence edge. It is the named face's, and the interface energy is the mean of that face's and the opposite one's. The interface energy is against the bulk semiconductor and the strained contact, whose strain energy is the learned potential's, at the chemical potentials given, which are in the middle of any range that is left free, and against the pure element for any added atoms. That with no reservoir has each cell at the potentials that favour it least, of those that the two crystals allow. A relaxation has settled once its forces are under 0.12 eV/Å and the next step promises under 0.03 eV, or once they are under 0.35 eV/Å and two steps have gained under 0.03 eV.", "check_against_measurements": {"summary": "This method failed its comparison with measurements on such contacts. Against published electron barriers of 13 contacts on GaN and AlN, it was 1.16 eV off (root mean square), though studies of n-type and p-type layers differ by more than that among themselves. Within one study, the difference between two contacts was 1.00 eV off, which is worse than the 0.42 eV of predicting none. AlGaN₂, BN, most compounds and interface energies are unchecked. That comparison came before the search was made to favour stoichiometric faces, and a rerun of most of its cases was still worse than predicting none. The calculated gaps of GaN and AlN are 3.15 and 5.61 eV, against a measured 3.43 (Liu et al., MRS Proceedings) and 6.02 (Physical Review B 82, 075208, 2010). So these values are this method's, and aren't known to be a real contact's.", "properties": {}}, "notes": ["on this polar face the barrier is rough, as the potential's slope in the semiconductor's middle is followed in a straight line to the face", "every interface is clean and at 0 K; the search lets the outer 3 to 4 Å of each crystal mix, which for a reactive metal can take up most or all of the contact, as that may be only 11 Å thick", "the search is short and can miss the lowest arrangement, and the barriers have no image lowering or band bending", "the k-mesh is shifted to leave out the zone's centre, so states at a band's very edge aren't sampled; a negative barrier means that the Fermi level lies in the band, and its size is rough", "VASP supplied the band edges' small steps from the k-mesh to the true extrema, and the spin–orbit shift", "in choosing the cells, any more or less N than a stoichiometric face has was priced at whichever end of the semiconductor's range of chemical potentials favours it least", "the search could add or remove outer atoms, so the element that meets the contact needn't be the one that usually ends this face"], "electron_barrier_eV": 1.28, "hole_barrier_eV": 1.87, "hse06_band_gap_eV": 3.15, "interface_energy_J_per_m2": 2.41, "interface_energy_with_no_reservoir_J_per_m2": 2.54, "values_are": "means over the cells", "cells_without_a_result": 0, "barrier_standard_error_eV": 0.19, "barrier_standard_error_is": "from the 0.27 eV by which such a contact's cells usually scatter", "chemical_potentials_against_the_elements_eV": {"Ga": -0.65, "N": -0.65, "V": -0.7, "Si": -0.35}, "cells": [{"contact_face": "(0001)", "contact_strains_percent": [-6.9, -6.9], "area_angstrom2": 61.6, "formula": "Ga63N63Si60V31", "electron_barrier_eV": 1.21, "hole_barrier_eV": 1.94, "interface_energy_J_per_m2": 2.5, "rough_electron_barrier_at_the_opposite_face_eV": 0.6, "k_mesh": [4, 4, 1], "largest_force_eV_per_angstrom": 0.075, "relaxation_settled": true, "thickest_mixed_layer_angstrom": 0.0, "contact_atoms": 91, "contact_atoms_over_3.6_angstrom_from_the_semiconductors": 72, "structure_from_the_learned_potential": {"lattice_angstrom": [[-1.594, -8.284, 0.0], [6.377, -5.523, 0.0], [0.841, -5.417, 40.933]], "species": ["Si", "Si", "V", "Si", "Si", "V", "V", "V", "Si", "Si", "Si", "Si", "V", "V", "Si", "V", "Si", "Si", "Si", "N", "N", "N", "N", "N", "N", "N", "Ga", "Ga", "Ga", "Ga", "Ga", "Ga", "Ga", "N", "N", "N", "N", "N", "N", "N", "Ga", "Ga", "Ga", "Ga", "Ga", "Ga", "Ga", "N", "N", "N", "N", "N", "N", "N", "Ga", "Ga", "Ga", "Ga", "Ga", "Ga", "Ga", "N", "N", "N", "N", "N", "N", "N", "Ga", "Ga", "Ga", "Ga", "Ga", "Ga", "Ga", "N", "N", "N", "N", "N", "N", "N", "Ga", "Ga", "Ga", "Ga", "Ga", "Ga", "Ga", "N", "N", "N", "N", "N", "N", "N", "Ga", "Ga", "Ga", "Ga", "Ga", "Ga", "Ga", "N", "N", "N", "N", "N", "N", "N", "Ga", "Ga", "Ga", "Ga", "Ga", "Ga", "Ga", "N", "N", "N", "N", "N", "N", "N", "Ga", "Ga", "Ga", "Ga", "Ga", "Ga", "Ga", "N", "N", "N", "N", "N", "N", "Ga", "Ga", "Ga", "Ga", "Ga", "Ga", "Ga", "N", "V", "Si", "Si", "Si", "Si", "Si", "Si", "Si", "Si", "V", "V", "V", "Si", "Si", "V", "V", "Si", "Si", "Si", "V", "V", "Si", "Si", "Si", "Si", "Si", "Si", "Si", "Si", "Si", "Si", "Si", "V", "V", "V", "V", "Si", "Si", "Si", "Si", "V", "V", "V", "V", "Si", "Si", "Si", "Si", "Si", "Si", "Si", "Si", "Si", "Si", "Si", "Si", "V", "V", "V", "V", "Si", "Si", "Si", "Si", "Si", "Si", "Si", "Si", "V", "V", "V", "V"], "cartesian_positions_angstrom": [[3.171, -5.977, -14.923], [1.655, -7.867, -14.91], [4.78, -4.155, -14.649], [5.597, -6.456, -14.642], [-0.78, -7.38, -14.642], [0.037, -9.686, -14.634], [4.0, -8.266, -14.585], [0.821, -5.579, -14.578], [4.807, -10.583, -14.531], [0.01, -3.257, -14.515], [2.386, -3.713, -14.445], [2.43, -10.128, -14.445], [0.898, -8.137, -12.73], [3.89, -5.687, -12.731], [3.65, -11.659, -12.411], [6.385, -5.529, -12.402], [1.144, -2.171, -12.401], [5.09, -7.833, -12.398], [-0.296, -5.979, -12.395], [1.574, -8.284, -10.824], [3.221, -5.529, -10.82], [3.2, -11.061, -10.777], [1.593, -2.756, -10.762], [4.798, -8.302, -10.69], [-0.008, -5.517, -10.677], [4.789, -13.792, -10.444], [3.157, -9.196, -10.16], [3.182, -3.706, -10.134], [1.64, -6.446, -10.128], [0.012, -3.693, -10.031], [0.043, -9.173, -9.986], [4.764, -6.43, -9.981], [4.79, -11.953, -9.91], [3.185, -9.209, -8.186], [3.188, -3.682, -8.175], [1.603, -6.439, -8.164], [0.013, -3.682, -8.106], [0.026, -9.21, -8.069], [4.766, -6.454, -8.065], [4.781, -11.942, -8.018], [1.621, -8.271, -7.464], [3.178, -5.512, -7.46], [4.772, -8.304, -7.46], [3.162, -11.025, -7.455], [0.002, -0.009, -7.436], [1.61, -2.767, -7.448], [0.028, -5.52, -7.437], [3.178, -11.039, -5.518], [1.604, -8.277, -5.524], [0.01, -5.522, -5.506], [4.78, -8.293, -5.521], [3.186, -5.516, -5.522], [1.599, -2.764, -5.514], [0.002, -0.004, -5.501], [3.189, -3.681, -4.855], [0.008, -9.202, -4.863], [4.781, -11.963, -4.865], [3.188, -9.203, -4.856], [1.6, -6.441, -4.855], [0.002, -3.68, -4.859], [4.781, -6.446, -4.864], [3.188, -3.682, -2.917], [0.0, -9.204, -2.917], [4.783, -11.965, -2.917], [3.188, -9.204, -2.917], [1.594, -6.443, -2.917], [0.0, -3.682, -2.917], [4.783, -6.443, -2.917], [3.188, -11.045, -2.277], [1.594, -8.284, -2.277], [0.0, -5.522, -2.277], [4.783, -8.284, -2.277], [3.188, -5.522, -2.277], [1.594, -2.761, -2.277], [0.0, 0.0, -2.277], [3.188, -11.045, -0.32], [1.594, -8.284, -0.32], [0.0, -5.522, -0.32], [4.783, -8.284, -0.32], [3.188, -5.522, -0.32], [1.594, -2.761, -0.32], [0.0, 0.0, -0.32], [3.188, -3.682, 0.32], [0.0, -9.204, 0.32], [4.783, -11.965, 0.32], [3.188, -9.204, 0.32], [1.594, -6.443, 0.32], [0.0, -3.682, 0.32], [4.783, -6.443, 0.32], [3.188, -3.682, 2.277], [0.0, -9.204, 2.277], [4.783, -11.965, 2.277], [3.188, -9.204, 2.277], [1.594, -6.443, 2.277], [0.0, -3.682, 2.277], [4.783, -6.443, 2.277], [3.188, -11.045, 2.917], [1.594, -8.284, 2.917], [0.0, -5.522, 2.917], [4.783, -8.284, 2.917], [3.188, -5.522, 2.917], [1.594, -2.761, 2.917], [0.0, 0.0, 2.917], [3.19, -11.048, 4.878], [1.59, -8.287, 4.877], [-0.001, -5.525, 4.875], [4.781, -8.281, 4.876], [3.188, -5.524, 4.875], [1.59, -2.762, 4.875], [-0.003, -0.002, 4.876], [3.185, -3.682, 5.499], [-0.005, -9.205, 5.504], [4.785, -11.97, 5.504], [3.188, -9.204, 5.5], [1.594, -6.444, 5.504], [-0.004, -3.684, 5.504], [4.781, -6.441, 5.508], [3.178, -3.679, 7.457], [-0.011, -3.69, 7.464], [1.597, -6.446, 7.463], [3.188, -9.205, 7.463], [4.78, -6.438, 7.478], [-0.012, -9.205, 7.472], [4.788, -11.977, 7.472], [6.371, -5.527, 8.1], [3.186, -11.052, 8.063], [1.59, -8.286, 8.079], [1.58, -2.767, 8.085], [0.007, -5.526, 8.095], [4.781, -8.282, 8.093], [3.18, -5.514, 8.094], [3.201, -11.064, 10.022], [1.562, -2.763, 10.039], [1.586, -8.309, 10.044], [0.012, -5.537, 10.055], [3.17, -5.499, 10.053], [4.767, -8.269, 10.062], [4.797, -11.947, 10.682], [3.189, -9.232, 10.641], [0.009, -9.23, 10.69], [3.171, -3.655, 10.734], [1.599, -6.468, 10.758], [4.721, -6.434, 10.729], [-0.013, -3.692, 10.769], [6.363, -5.532, 10.151], [-1.536, -8.206, 13.036], [3.256, -9.115, 13.177], [1.656, -4.524, 13.199], [0.089, -6.361, 13.178], [0.844, -2.248, 13.178], [4.037, -4.963, 13.189], [4.055, -11.416, 13.198], [0.87, -8.662, 13.231], [4.842, -7.292, 13.244], [1.651, -10.965, 13.296], [2.456, -6.815, 13.332], [-0.722, -4.065, 13.359], [0.448, -1.065, 15.35], [4.473, -12.579, 15.344], [3.655, -10.279, 15.406], [0.462, -7.516, 15.418], [3.644, -3.854, 15.406], [2.073, -5.647, 15.43], [2.842, -7.99, 15.432], [4.454, -6.127, 15.416], [1.256, -3.359, 15.427], [1.268, -9.797, 15.421], [-0.342, -5.244, 15.432], [5.265, -8.402, 15.448], [1.665, -7.764, 17.597], [4.856, -10.522, 17.579], [2.469, -3.616, 17.584], [5.657, -6.381, 17.579], [0.062, -3.113, 17.597], [3.247, -5.877, 17.591], [-0.745, -7.26, 17.575], [2.453, -10.019, 17.59], [0.863, -5.439, 17.593], [4.051, -8.2, 17.6], [0.066, -9.58, 17.593], [3.255, -12.342, 17.583], [0.042, -6.362, 19.746], [3.23, -9.113, 19.771], [0.839, -2.209, 19.768], [4.03, -4.975, 19.75], [2.456, -6.819, 19.761], [-0.734, -4.057, 19.758], [1.658, -10.96, 19.759], [-1.53, -8.2, 19.758], [1.681, -4.516, 19.753], [4.872, -7.283, 19.767], [0.884, -8.666, 19.77], [4.072, -11.422, 19.748], [-0.338, -5.23, 21.898], [2.842, -7.985, 21.958], [0.451, -1.083, 21.951], [3.624, -3.843, 21.899], [2.065, -5.647, 21.905], [5.259, -8.412, 21.957], [1.274, -9.792, 21.954], [4.478, -12.555, 21.9], [1.255, -3.364, 21.934], [4.452, -6.129, 21.93], [0.47, -7.51, 21.934], [3.649, -10.268, 21.929], [1.652, -7.774, 24.154], [4.891, -10.482, 24.023], [2.469, -3.611, 24.114], [5.653, -6.383, 24.156], [0.074, -3.099, 24.149], [3.211, -5.915, 24.032], [-0.743, -7.265, 24.114], [2.449, -10.014, 24.16], [0.862, -5.438, 24.101], [4.051, -8.199, 24.15], [0.066, -9.579, 24.131], [3.252, -12.342, 24.011]]}, "structure_relaxed_in_r2scan": {"lattice_angstrom": [[-1.594, -8.284, 0.0], [6.377, -5.523, 0.0], [0.883, -5.435, 40.978]], "species": ["Si", "Si", "V", "Si", "Si", "V", "V", "V", "Si", "Si", "Si", "Si", "V", "V", "Si", "V", "Si", "Si", "Si", "N", "N", "N", "N", "N", "N", "N", "Ga", "Ga", "Ga", "Ga", "Ga", "Ga", "Ga", "N", "N", "N", "N", "N", "N", "N", "Ga", "Ga", "Ga", "Ga", "Ga", "Ga", "Ga", "N", "N", "N", "N", "N", "N", "N", "Ga", "Ga", "Ga", "Ga", "Ga", "Ga", "Ga", "N", "N", "N", "N", "N", "N", "N", "Ga", "Ga", "Ga", "Ga", "Ga", "Ga", "Ga", "N", "N", "N", "N", "N", "N", "N", "Ga", "Ga", "Ga", "Ga", "Ga", "Ga", "Ga", "N", "N", "N", "N", "N", "N", "N", "Ga", "Ga", "Ga", "Ga", "Ga", "Ga", "Ga", "N", "N", "N", "N", "N", "N", "N", "Ga", "Ga", "Ga", "Ga", "Ga", "Ga", "Ga", "N", "N", "N", "N", "N", "N", "N", "Ga", "Ga", "Ga", "Ga", "Ga", "Ga", "Ga", "N", "N", "N", "N", "N", "N", "Ga", "Ga", "Ga", "Ga", "Ga", "Ga", "Ga", "N", "V", "Si", "Si", "Si", "Si", "Si", "Si", "Si", "Si", "V", "V", "V", "Si", "Si", "V", "V", "Si", "Si", "Si", "V", "V", "Si", "Si", "Si", "Si", "Si", "Si", "Si", "Si", "Si", "Si", "Si", "V", "V", "V", "V", "Si", "Si", "Si", "Si", "V", "V", "V", "V", "Si", "Si", "Si", "Si", "Si", "Si", "Si", "Si", "Si", "Si", "Si", "Si", "V", "V", "V", "V", "Si", "Si", "Si", "Si", "Si", "Si", "Si", "Si", "V", "V", "V", "V"], "cartesian_positions_angstrom": [[3.104, -5.954, -14.941], [1.66, -7.86, -14.941], [4.742, -4.146, -14.678], [5.584, -6.458, -14.657], [-0.815, -7.357, -14.657], [0.022, -9.672, -14.686], [3.986, -8.24, -14.602], [0.78, -5.574, -14.612], [4.789, -10.554, -14.642], [-0.022, -3.26, -14.656], [2.296, -3.734, -14.164], [2.463, -10.084, -14.178], [0.874, -8.102, -12.78], [3.898, -5.726, -12.782], [3.585, -11.6, -12.418], [6.379, -5.528, -12.491], [1.191, -2.231, -12.405], [5.121, -7.861, -12.406], [-0.334, -5.953, -12.403], [1.562, -8.28, -10.809], [3.221, -5.538, -10.804], [3.193, -11.084, -10.74], [1.587, -2.732, -10.717], [4.803, -8.303, -10.673], [-0.026, -5.516, -10.662], [4.783, -13.786, -10.466], [3.147, -9.196, -10.181], [3.169, -3.724, -10.13], [1.636, -6.45, -10.144], [0.007, -3.693, -10.025], [0.028, -9.151, -9.996], [4.767, -6.422, -10.009], [4.785, -11.969, -9.911], [3.182, -9.21, -8.179], [3.182, -3.685, -8.152], [1.598, -6.44, -8.15], [0.01, -3.682, -8.091], [0.017, -9.206, -8.053], [4.769, -6.454, -8.058], [4.777, -11.947, -8.006], [1.616, -8.273, -7.474], [3.178, -5.519, -7.467], [4.767, -8.302, -7.472], [3.159, -11.027, -7.464], [-0.004, -0.013, -7.439], [1.606, -2.764, -7.453], [0.024, -5.522, -7.444], [3.176, -11.039, -5.512], [1.604, -8.278, -5.517], [0.008, -5.523, -5.499], [4.779, -8.294, -5.516], [3.185, -5.518, -5.513], [1.596, -2.764, -5.505], [-0.001, -0.004, -5.493], [3.186, -3.682, -4.862], [0.006, -9.202, -4.871], [4.778, -11.963, -4.873], [3.187, -9.204, -4.864], [1.599, -6.442, -4.863], [-0.0, -3.681, -4.867], [4.779, -6.448, -4.872], [3.188, -3.682, -2.917], [0.0, -9.204, -2.917], [4.783, -11.965, -2.917], [3.188, -9.204, -2.917], [1.594, -6.443, -2.917], [0.0, -3.682, -2.917], [4.783, -6.443, -2.917], [3.188, -11.045, -2.277], [1.594, -8.284, -2.277], [0.0, -5.522, -2.277], [4.783, -8.284, -2.277], [3.188, -5.522, -2.277], [1.594, -2.761, -2.277], [0.0, 0.0, -2.277], [3.188, -11.045, -0.32], [1.594, -8.284, -0.32], [0.0, -5.522, -0.32], [4.783, -8.284, -0.32], [3.188, -5.522, -0.32], [1.594, -2.761, -0.32], [0.0, 0.0, -0.32], [3.188, -3.682, 0.32], [0.0, -9.204, 0.32], [4.783, -11.965, 0.32], [3.188, -9.204, 0.32], [1.594, -6.443, 0.32], [0.0, -3.682, 0.32], [4.783, -6.443, 0.32], [3.188, -3.682, 2.277], [0.0, -9.204, 2.277], [4.783, -11.965, 2.277], [3.188, -9.204, 2.277], [1.594, -6.443, 2.277], [0.0, -3.682, 2.277], [4.783, -6.443, 2.277], [3.188, -11.045, 2.917], [1.594, -8.284, 2.917], [0.0, -5.522, 2.917], [4.783, -8.284, 2.917], [3.188, -5.522, 2.917], [1.594, -2.761, 2.917], [0.0, 0.0, 2.917], [3.188, -11.047, 4.868], [1.587, -8.284, 4.868], [-0.002, -5.524, 4.865], [4.78, -8.282, 4.867], [3.185, -5.524, 4.864], [1.586, -2.762, 4.865], [-0.005, -0.002, 4.866], [3.179, -3.683, 5.501], [-0.007, -9.207, 5.508], [4.786, -11.969, 5.508], [3.186, -9.202, 5.502], [1.591, -6.441, 5.511], [-0.006, -3.686, 5.512], [4.777, -6.442, 5.511], [3.168, -3.678, 7.442], [-0.014, -3.694, 7.46], [1.594, -6.44, 7.458], [3.183, -9.201, 7.448], [4.772, -6.441, 7.465], [-0.016, -9.206, 7.462], [4.79, -11.976, 7.459], [6.362, -5.528, 8.095], [3.179, -11.055, 8.056], [1.586, -8.28, 8.084], [1.573, -2.769, 8.108], [0.006, -5.529, 8.131], [4.779, -8.286, 8.103], [3.176, -5.508, 8.114], [3.182, -11.07, 9.978], [1.538, -2.761, 10.048], [1.578, -8.296, 10.029], [0.012, -5.555, 10.081], [3.174, -5.48, 10.055], [4.759, -8.287, 10.053], [4.761, -11.958, 10.685], [3.166, -9.254, 10.63], [-0.004, -9.212, 10.663], [3.165, -3.632, 10.782], [1.618, -6.464, 10.819], [4.705, -6.458, 10.721], [-0.033, -3.706, 10.831], [6.339, -5.544, 10.098], [-1.501, -8.178, 13.066], [3.333, -9.125, 13.164], [1.71, -4.496, 13.147], [0.142, -6.351, 13.385], [0.896, -2.217, 13.332], [4.089, -4.903, 13.4], [4.108, -11.402, 13.138], [0.898, -8.61, 13.293], [4.899, -7.304, 13.305], [1.676, -10.942, 13.298], [2.519, -6.788, 13.354], [-0.647, -4.068, 13.47], [0.472, -1.054, 15.474], [4.469, -12.573, 15.379], [3.665, -10.273, 15.441], [0.485, -7.517, 15.51], [3.65, -3.831, 15.502], [2.081, -5.655, 15.481], [2.857, -7.989, 15.468], [4.465, -6.131, 15.48], [1.265, -3.371, 15.485], [1.276, -9.798, 15.449], [-0.341, -5.249, 15.527], [5.271, -8.405, 15.508], [1.675, -7.764, 17.643], [4.854, -10.513, 17.64], [2.476, -3.606, 17.655], [5.666, -6.367, 17.648], [0.075, -3.115, 17.641], [3.262, -5.881, 17.627], [-0.741, -7.267, 17.628], [2.464, -10.027, 17.627], [0.873, -5.44, 17.655], [4.064, -8.198, 17.651], [0.08, -9.582, 17.675], [3.266, -12.336, 17.662], [0.058, -6.361, 19.792], [3.248, -9.113, 19.804], [0.85, -2.214, 19.819], [4.042, -4.981, 19.795], [2.468, -6.821, 19.793], [-0.72, -4.056, 19.789], [1.671, -10.959, 19.81], [-1.514, -8.204, 19.814], [1.686, -4.52, 19.804], [4.877, -7.29, 19.808], [0.9, -8.666, 19.814], [4.083, -11.423, 19.803], [-0.327, -5.223, 21.946], [2.874, -7.984, 22.007], [0.454, -1.089, 21.986], [3.639, -3.845, 21.94], [2.073, -5.656, 21.951], [5.248, -8.422, 22.01], [1.292, -9.792, 21.986], [4.485, -12.558, 21.943], [1.258, -3.369, 21.962], [4.459, -6.134, 21.961], [0.487, -7.51, 21.961], [3.664, -10.269, 21.964], [1.658, -7.772, 24.175], [4.895, -10.486, 24.07], [2.477, -3.605, 24.135], [5.657, -6.382, 24.181], [0.089, -3.106, 24.18], [3.23, -5.913, 24.069], [-0.732, -7.274, 24.138], [2.465, -10.02, 24.178], [0.874, -5.44, 24.142], [4.061, -8.2, 24.41], [0.075, -9.581, 24.107], [3.264, -12.342, 24.025]]}}, {"contact_face": "(0001)", "contact_strains_percent": [-6.9, -6.9], "area_angstrom2": 61.6, "formula": "Ga63N64Si52V27", "electron_barrier_eV": 1.35, "hole_barrier_eV": 1.81, "interface_energy_J_per_m2": 2.32, "rough_electron_barrier_at_the_opposite_face_eV": 0.54, "k_mesh": [4, 4, 1], "largest_force_eV_per_angstrom": 0.074, "relaxation_settled": true, "thickest_mixed_layer_angstrom": 0.4, "contact_atoms": 79, "contact_atoms_over_3.6_angstrom_from_the_semiconductors": 53, "structure_from_the_learned_potential": {"lattice_angstrom": [[-1.594, 8.284, 0.0], [-6.377, -5.523, 0.0], [-1.812, -4.643, 38.835]], "species": ["Si", "Si", "Si", "Si", "V", "V", "Si", "Si", "Si", "V", "Si", "V", "N", "V", "V", "V", "Si", "Si", "Si", "Si", "N", "N", "N", "N", "N", "N", "N", "Ga", "Ga", "Ga", "Ga", "Ga", "Ga", "Ga", "N", "N", "N", "N", "N", "N", "N", "Ga", "Ga", "Ga", "Ga", "Ga", "Ga", "Ga", "N", "N", "N", "N", "N", "N", "N", "Ga", "Ga", "Ga", "Ga", "Ga", "Ga", "Ga", "N", "N", "N", "N", "N", "N", "N", "Ga", "Ga", "Ga", "Ga", "Ga", "Ga", "Ga", "N", "N", "N", "N", "N", "N", "N", "Ga", "Ga", "Ga", "Ga", "Ga", "Ga", "Ga", "N", "N", "N", "N", "N", "N", "N", "Ga", "Ga", "Ga", "Ga", "Ga", "Ga", "Ga", "N", "N", "N", "N", "N", "N", "N", "Ga", "Ga", "Ga", "Ga", "Ga", "Ga", "Ga", "N", "N", "N", "N", "N", "N", "N", "Ga", "Ga", "Ga", "Ga", "Ga", "Ga", "Ga", "N", "N", "N", "N", "N", "N", "N", "Ga", "Ga", "Ga", "Ga", "Ga", "Ga", "Ga", "V", "Si", "Si", "Si", "Si", "V", "Si", "Si", "V", "Si", "Si", "V", "Si", "Si", "Si", "Si", "Si", "Si", "V", "V", "V", "V", "Si", "Si", "Si", "Si", "Si", "Si", "V", "V", "V", "V", "Si", "Si", "Si", "Si", "Si", "Si", "Si", "Si", "V", "V", "V", "V", "Si", "Si", "Si", "Si", "Si", "Si", "Si", "Si", "Si", "Si", "Si", "Si", "V", "V", "V", "V"], "cartesian_positions_angstrom": [[-5.816, -3.435, -14.892], [-6.618, 0.772, -14.795], [-3.422, 3.558, -14.736], [-4.252, 1.225, -14.732], [-5.008, -1.096, -14.767], [-2.592, 5.784, -14.748], [-2.619, -0.692, -14.733], [-0.997, 3.904, -14.692], [-1.847, 8.028, -14.646], [-5.834, 3.074, -14.553], [-5.018, 5.356, -14.564], [-1.832, 1.602, -14.352], [-4.713, -0.834, -12.813], [-5.377, -2.641, -12.654], [-4.191, 2.646, -12.626], [-6.639, -0.394, -12.662], [-6.104, -4.945, -12.535], [-3.437, 0.298, -12.455], [-2.898, 4.976, -12.468], [-1.561, 2.991, -12.272], [-7.948, 2.772, -10.827], [-4.752, 2.761, -10.756], [-3.192, 5.499, -10.75], [-3.164, 0.015, -10.713], [-4.803, -2.758, -10.726], [-6.409, 0.004, -10.711], [-1.584, 2.734, -10.509], [-1.563, -0.932, -10.137], [-6.354, 1.833, -10.121], [-4.816, 4.611, -10.095], [-4.801, -0.928, -10.076], [-6.336, -3.693, -9.978], [-3.198, 1.841, -9.962], [-1.578, 4.628, -9.956], [-1.582, -0.921, -8.176], [-6.376, 1.85, -8.162], [-4.781, 4.608, -8.142], [-4.776, -0.917, -8.126], [-6.368, -3.696, -8.065], [-3.197, 1.836, -8.058], [-1.592, 4.611, -8.05], [-6.358, 0.018, -7.454], [-3.179, -0.016, -7.458], [-4.771, -2.754, -7.451], [-4.799, 2.775, -7.456], [-3.2, 5.533, -7.456], [-7.967, 2.741, -7.456], [-1.591, 2.759, -7.424], [-4.779, -2.759, -5.514], [-6.369, 0.006, -5.516], [-3.182, -0.006, -5.52], [-4.787, 2.765, -5.518], [0.0, -0.008, -5.519], [-1.592, 2.761, -5.496], [-3.193, 5.527, -5.519], [-6.372, -3.685, -4.86], [-1.592, 4.608, -4.862], [-4.779, -0.919, -4.859], [-6.375, 1.842, -4.856], [-1.593, -0.921, -4.856], [-3.191, 1.839, -4.862], [-4.782, 4.604, -4.858], [-6.377, -3.682, -2.917], [-1.594, 4.602, -2.917], [-4.783, -0.92, -2.917], [-6.377, 1.841, -2.917], [-1.594, -0.92, -2.917], [-3.188, 1.841, -2.917], [-4.783, 4.602, -2.917], [-4.783, -2.761, -2.277], [-6.377, 0.0, -2.277], [-3.188, 0.0, -2.277], [-4.783, 2.761, -2.277], [0.0, 0.0, -2.277], [-1.594, 2.761, -2.277], [-3.188, 5.522, -2.277], [-4.783, -2.761, -0.32], [-6.377, 0.0, -0.32], [-3.188, 0.0, -0.32], [-4.783, 2.761, -0.32], [0.0, 0.0, -0.32], [-1.594, 2.761, -0.32], [-3.188, 5.522, -0.32], [-6.377, -3.682, 0.32], [-1.594, 4.602, 0.32], [-4.783, -0.92, 0.32], [-6.377, 1.841, 0.32], [-1.594, -0.92, 0.32], [-3.188, 1.841, 0.32], [-4.783, 4.602, 0.32], [-6.377, -3.682, 2.277], [-1.594, 4.602, 2.277], [-4.783, -0.92, 2.277], [-6.377, 1.841, 2.277], [-1.594, -0.92, 2.277], [-3.188, 1.841, 2.277], [-4.783, 4.602, 2.277], [-4.783, -2.761, 2.917], [-6.377, 0.0, 2.917], [-3.188, 0.0, 2.917], [-4.783, 2.761, 2.917], [0.0, 0.0, 2.917], [-1.594, 2.761, 2.917], [-3.188, 5.522, 2.917], [-4.784, -2.761, 4.876], [-6.377, -0.003, 4.875], [-3.19, -0.003, 4.877], [-4.784, 2.761, 4.875], [-0.002, -0.0, 4.875], [-1.595, 2.761, 4.876], [-3.191, 5.521, 4.877], [-6.376, -3.682, 5.504], [-1.595, 4.603, 5.503], [-4.784, -0.921, 5.508], [-6.379, 1.839, 5.502], [-1.594, -0.92, 5.504], [-3.189, 1.84, 5.5], [-4.786, 4.601, 5.504], [-6.382, 1.836, 7.459], [-3.188, 1.835, 7.461], [-6.376, -3.678, 7.466], [-1.599, 4.605, 7.465], [-4.787, 4.598, 7.47], [-4.787, -0.925, 7.476], [-1.594, -0.918, 7.471], [-1.597, 2.764, 8.081], [-3.194, 5.523, 8.079], [-3.193, -0.002, 8.082], [-4.789, 2.749, 8.083], [-7.964, 2.766, 8.095], [-4.785, -2.765, 8.099], [-6.382, 0.004, 8.103], [-4.783, 2.737, 10.031], [-1.608, 2.772, 10.048], [-6.374, -5.505, 10.051], [-6.386, -0.009, 10.061], [-3.202, 5.538, 10.067], [-3.208, -0.011, 10.076], [-4.776, -2.784, 10.091], [-3.189, 1.84, 10.677], [-1.588, -0.893, 10.681], [-1.612, 4.61, 10.693], [-4.763, 4.557, 10.703], [-6.406, -3.67, 10.719], [-4.806, -0.943, 10.732], [-6.382, 1.84, 10.82], [-2.451, 0.458, 13.162], [-4.047, 2.291, 13.176], [-7.223, -0.429, 13.182], [-5.618, 4.117, 13.184], [-2.407, 6.938, 13.175], [-3.232, 4.615, 13.219], [-6.396, -4.604, 13.207], [-1.632, 2.762, 13.222], [-5.624, -2.3, 13.241], [-4.875, 0.018, 13.215], [-3.244, -1.837, 13.268], [-6.421, 1.849, 13.437], [-3.216, 1.403, 15.374], [-1.655, -0.465, 15.369], [-2.444, 3.665, 15.392], [-4.834, -3.226, 15.401], [-6.418, -1.359, 15.404], [-4.016, 5.55, 15.404], [-0.846, 1.852, 15.421], [-4.829, 3.228, 15.42], [-1.64, 5.994, 15.419], [-4.031, -0.915, 15.42], [-7.227, 2.805, 15.471], [-5.618, 0.896, 15.468], [-5.244, -1.121, 17.599], [-2.057, 1.641, 17.584], [-6.035, 3.022, 17.604], [-2.854, 5.783, 17.583], [-3.636, -2.979, 17.584], [-0.448, -0.218, 17.598], [-4.431, 1.162, 17.598], [-1.244, 3.922, 17.588], [-3.617, 3.446, 17.576], [-6.812, 0.685, 17.598], [-2.818, -0.691, 17.57], [-6.008, -3.455, 17.591], [-5.649, 4.155, 19.778], [-2.466, 6.907, 19.758], [-4.856, 0.01, 19.778], [-1.664, 2.768, 19.764], [-5.627, -2.29, 19.769], [-2.441, 0.471, 19.763], [-6.422, 1.852, 19.768], [-3.237, 4.611, 19.745], [-3.223, -1.813, 19.732], [-6.4, -4.584, 19.758], [-4.011, 2.325, 19.755], [-7.198, -0.449, 19.762], [-4.823, -3.226, 21.997], [-1.661, -0.487, 21.929], [-5.65, 0.906, 21.96], [-2.446, 3.684, 21.98], [-4.067, 5.535, 21.871], [-7.208, 2.796, 21.917], [-3.236, 1.412, 21.912], [-6.44, -1.359, 21.966], [-4.824, 3.239, 21.959], [-1.651, 5.985, 21.918], [-4.043, -0.93, 21.966], [-0.838, 1.856, 21.933]]}, "structure_relaxed_in_r2scan": {"lattice_angstrom": [[-1.594, 8.284, 0.0], [-6.377, -5.523, 0.0], [-1.677, -4.661, 38.893]], "species": ["Si", "Si", "Si", "Si", "V", "V", "Si", "Si", "Si", "V", "Si", "V", "N", "V", "V", "V", "Si", "Si", "Si", "Si", "N", "N", "N", "N", "N", "N", "N", "Ga", "Ga", "Ga", "Ga", "Ga", "Ga", "Ga", "N", "N", "N", "N", "N", "N", "N", "Ga", "Ga", "Ga", "Ga", "Ga", "Ga", "Ga", "N", "N", "N", "N", "N", "N", "N", "Ga", "Ga", "Ga", "Ga", "Ga", "Ga", "Ga", "N", "N", "N", "N", "N", "N", "N", "Ga", "Ga", "Ga", "Ga", "Ga", "Ga", "Ga", "N", "N", "N", "N", "N", "N", "N", "Ga", "Ga", "Ga", "Ga", "Ga", "Ga", "Ga", "N", "N", "N", "N", "N", "N", "N", "Ga", "Ga", "Ga", "Ga", "Ga", "Ga", "Ga", "N", "N", "N", "N", "N", "N", "N", "Ga", "Ga", "Ga", "Ga", "Ga", "Ga", "Ga", "N", "N", "N", "N", "N", "N", "N", "Ga", "Ga", "Ga", "Ga", "Ga", "Ga", "Ga", "N", "N", "N", "N", "N", "N", "N", "Ga", "Ga", "Ga", "Ga", "Ga", "Ga", "Ga", "V", "Si", "Si", "Si", "Si", "V", "Si", "Si", "V", "Si", "Si", "V", "Si", "Si", "Si", "Si", "Si", "Si", "V", "V", "V", "V", "Si", "Si", "Si", "Si", "Si", "Si", "V", "V", "V", "V", "Si", "Si", "Si", "Si", "Si", "Si", "Si", "Si", "V", "V", "V", "V", "Si", "Si", "Si", "Si", "Si", "Si", "Si", "Si", "Si", "Si", "Si", "Si", "V", "V", "V", "V"], "cartesian_positions_angstrom": [[-5.962, -3.392, -14.771], [-6.758, 0.79, -14.775], [-3.544, 3.56, -14.737], [-4.41, 1.226, -14.757], [-5.163, -1.126, -14.745], [-2.709, 5.781, -14.751], [-2.723, -0.704, -14.712], [-1.168, 3.888, -14.702], [-1.988, 8.042, -14.629], [-5.971, 3.09, -14.497], [-5.122, 5.344, -14.652], [-2.045, 1.579, -14.321], [-4.775, -0.899, -12.795], [-4.87, -2.753, -12.568], [-4.304, 2.641, -12.65], [-6.66, -0.413, -12.725], [-6.26, -4.782, -12.57], [-3.535, 0.319, -12.46], [-3.063, 4.919, -12.488], [-1.485, 2.956, -12.352], [-7.992, 2.825, -10.835], [-4.763, 2.745, -10.698], [-3.186, 5.48, -10.718], [-3.195, 0.014, -10.716], [-4.761, -2.771, -10.611], [-6.424, -0.013, -10.706], [-1.58, 2.744, -10.551], [-1.582, -0.934, -10.169], [-6.387, 1.836, -10.166], [-4.776, 4.573, -10.043], [-4.82, -0.91, -10.058], [-6.349, -3.678, -9.974], [-3.197, 1.842, -9.987], [-1.586, 4.621, -9.973], [-1.59, -0.92, -8.179], [-6.392, 1.847, -8.164], [-4.779, 4.597, -8.086], [-4.783, -0.913, -8.098], [-6.374, -3.692, -8.048], [-3.193, 1.835, -8.059], [-1.594, 4.604, -8.046], [-6.37, 0.02, -7.462], [-3.177, -0.015, -7.467], [-4.774, -2.756, -7.451], [-4.805, 2.756, -7.464], [-3.195, 5.535, -7.462], [-7.975, 2.74, -7.468], [-1.596, 2.759, -7.429], [-4.782, -2.76, -5.503], [-6.373, 0.006, -5.51], [-3.183, -0.006, -5.514], [-4.79, 2.759, -5.511], [-0.002, -0.009, -5.515], [-1.596, 2.76, -5.49], [-3.191, 5.528, -5.511], [-6.376, -3.687, -4.868], [-1.593, 4.607, -4.869], [-4.781, -0.919, -4.868], [-6.379, 1.841, -4.863], [-1.594, -0.921, -4.862], [-3.193, 1.837, -4.868], [-4.782, 4.602, -4.868], [-6.377, -3.682, -2.917], [-1.594, 4.602, -2.917], [-4.783, -0.92, -2.917], [-6.377, 1.841, -2.917], [-1.594, -0.92, -2.917], [-3.188, 1.841, -2.917], [-4.783, 4.602, -2.917], [-4.783, -2.761, -2.277], [-6.377, 0.0, -2.277], [-3.188, 0.0, -2.277], [-4.783, 2.761, -2.277], [0.0, 0.0, -2.277], [-1.594, 2.761, -2.277], [-3.188, 5.522, -2.277], [-4.783, -2.761, -0.32], [-6.377, 0.0, -0.32], [-3.188, 0.0, -0.32], [-4.783, 2.761, -0.32], [0.0, 0.0, -0.32], [-1.594, 2.761, -0.32], [-3.188, 5.522, -0.32], [-6.377, -3.682, 0.32], [-1.594, 4.602, 0.32], [-4.783, -0.92, 0.32], [-6.377, 1.841, 0.32], [-1.594, -0.92, 0.32], [-3.188, 1.841, 0.32], [-4.783, 4.602, 0.32], [-6.377, -3.682, 2.277], [-1.594, 4.602, 2.277], [-4.783, -0.92, 2.277], [-6.377, 1.841, 2.277], [-1.594, -0.92, 2.277], [-3.188, 1.841, 2.277], [-4.783, 4.602, 2.277], [-4.783, -2.761, 2.917], [-6.377, 0.0, 2.917], [-3.188, 0.0, 2.917], [-4.783, 2.761, 2.917], [0.0, 0.0, 2.917], [-1.594, 2.761, 2.917], [-3.188, 5.522, 2.917], [-4.782, -2.763, 4.865], [-6.378, 0.001, 4.864], [-3.19, -0.002, 4.866], [-4.782, 2.76, 4.865], [0.004, 0.004, 4.865], [-1.591, 2.763, 4.867], [-3.188, 5.524, 4.867], [-6.375, -3.68, 5.515], [-1.592, 4.604, 5.511], [-4.788, -0.924, 5.507], [-6.377, 1.84, 5.512], [-1.589, -0.916, 5.504], [-3.186, 1.842, 5.505], [-4.782, 4.6, 5.508], [-6.378, 1.839, 7.458], [-3.181, 1.839, 7.45], [-6.372, -3.674, 7.467], [-1.595, 4.608, 7.461], [-4.78, 4.595, 7.457], [-4.796, -0.929, 7.456], [-1.584, -0.906, 7.45], [-1.594, 2.767, 8.103], [-3.192, 5.537, 8.081], [-3.196, -0.008, 8.069], [-4.78, 2.746, 8.107], [-7.957, 2.771, 8.12], [-4.771, -2.768, 8.109], [-6.38, 0.007, 8.123], [-4.764, 2.72, 10.038], [-1.601, 2.781, 10.059], [-6.361, -5.485, 10.066], [-6.389, 0.0, 10.076], [-3.201, 5.578, 10.026], [-3.232, -0.034, 10.01], [-4.74, -2.793, 10.081], [-3.17, 1.789, 10.715], [-1.604, -0.851, 10.707], [-1.645, 4.633, 10.707], [-4.71, 4.542, 10.716], [-6.382, -3.642, 10.742], [-4.81, -0.954, 10.721], [-6.376, 1.855, 10.874], [-2.482, 0.427, 13.192], [-4.043, 2.25, 13.19], [-7.28, -0.436, 13.176], [-5.609, 4.09, 13.188], [-2.437, 6.955, 13.21], [-3.254, 4.594, 13.31], [-6.415, -4.599, 13.307], [-1.656, 2.731, 13.418], [-5.642, -2.308, 13.355], [-4.911, 0.0, 13.351], [-3.266, -1.879, 13.464], [-6.439, 1.843, 13.569], [-3.24, 1.379, 15.437], [-1.673, -0.478, 15.443], [-2.474, 3.654, 15.491], [-4.846, -3.248, 15.483], [-6.446, -1.375, 15.491], [-4.02, 5.524, 15.508], [-0.86, 1.837, 15.538], [-4.86, 3.195, 15.485], [-1.645, 5.991, 15.49], [-4.055, -0.934, 15.542], [-7.258, 2.786, 15.578], [-5.634, 0.883, 15.582], [-5.26, -1.142, 17.673], [-2.079, 1.61, 17.668], [-6.045, 3.002, 17.674], [-2.862, 5.762, 17.659], [-3.65, -2.995, 17.665], [-0.465, -0.245, 17.702], [-4.446, 1.145, 17.695], [-1.262, 3.894, 17.668], [-3.64, 3.424, 17.65], [-6.837, 0.661, 17.675], [-2.832, -0.706, 17.662], [-6.03, -3.481, 17.669], [-5.666, 4.134, 19.846], [-2.484, 6.876, 19.846], [-4.873, -0.016, 19.853], [-1.685, 2.75, 19.84], [-5.647, -2.311, 19.814], [-2.458, 0.45, 19.833], [-6.445, 1.832, 19.809], [-3.254, 4.592, 19.784], [-3.239, -1.844, 19.821], [-6.422, -4.6, 19.847], [-4.029, 2.312, 19.84], [-7.222, -0.469, 19.839], [-4.831, -3.232, 22.045], [-1.669, -0.5, 22.011], [-5.656, 0.909, 22.013], [-2.462, 3.682, 22.05], [-4.06, 5.508, 21.979], [-7.216, 2.764, 21.998], [-3.245, 1.4, 21.985], [-6.449, -1.381, 22.027], [-4.834, 3.232, 21.995], [-1.665, 5.962, 21.979], [-4.055, -0.93, 21.998], [-0.847, 1.836, 21.984]]}}], "notes_on_the_results": {"notes": ["the search could add or remove atoms at the chemical potentials given, as if from a reservoir, and the interface energy includes what that gained; had the two crystals been their only source, with pure elements left over, the same cells would give 2.54 J/m², or less if those elements reacted in turn"]}, "run_times": ["structure search with the learned potential PET-MAD, 2 runs (206 to 217 atoms): 948 to 1,296 s each on 16 vCPUs (AMD EPYC).", "r²SCAN relaxation in our DFT code, 2 runs (206 to 217 atoms): 785 to 787 s each on 16 vCPUs (AMD EPYC).", "r²SCAN single point in our DFT code (217 atoms): 1,994 s on 16 vCPUs (AMD EPYC).", "r²SCAN single point in our DFT code (206 atoms): 309 s on 16 vCPUs (Intel Xeon)."]}